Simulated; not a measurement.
{"formula": "Rh2PdSb", "space_group": "I4/mmm", "property": "relaxed structure and formation energy", "method": {"name": "r²SCAN", "program": "dft", "known_error": "On compounds other than oxides and halides in our tests, it missed measured formation enthalpies by 0.06 eV per atom and volumes by 1.6% on average. Its competing phases and elements may have used any of our builds. Put on one zero, their energies agreed within 0.13 meV per atom in nine of ten, but about one magnetic run in fifty ended in another state."}, "notes": ["A learned potential took the relaxation's first steps, and DFT finished it. No distortion of lower symmetry was looked for, except any that an order of spins or orbitals brings, so the crystal may be unstable against one.", "The values with spin–orbit coupling rest on a further run, with no atom moved. All the others leave it out.", "The hull is built from a list of measured and predicted phases of these elements, in the same method. Most of those were relaxed by a learned potential and then loosely by DFT, which in a few left the potential's cell as it was.", "In our tests the cohesive energies of 22 transition metals missed by 0.4 eV per atom on average, and a compound carries its elements' errors in proportion.", "The states at the Fermi level are averaged over about 0.1 eV.", "The formation energy is relative to fcc Rh, fcc Pd (ferromagnetic in r²SCAN, unlike the real metal; the moments lower that metal by about 10 meV per Pd atom) and rhombohedral Sb.", "Our list of phases has no other structure of this formula, so none was compared."], "values": {"formation_energy_eV_per_atom": -0.282, "energy_above_hull_meV_per_atom": 64, "cohesive_energy_eV_per_atom": 4.66, "band_gap_eV": 0.0, "states_at_fermi_level_per_eV_per_atom": 0.88, "unenhanced_sommerfeld_coefficient_mJ_per_K2_per_mol_of_atoms": 2.09, "density_g_per_cm3": 11.67, "volume_Å3_per_atom": 15.43, "magnetic_order": "none", "formation_energy_with_spin_orbit_eV_per_atom": -0.275, "band_gap_with_spin_orbit_eV": 0.0, "states_at_fermi_level_with_spin_orbit_per_eV_per_atom": 0.89, "dimensions_of_bonding": 3, "is_polar": false, "nearest_neighbours_Å": {"Rh–Pd": 2.74, "Rh–Sb": 2.74}, "neighbours": {"Rh": "4 Pd at 2.74 Å, 4 Sb at 2.74 Å and 4 Rh at 2.94 Å [cuboctahedron]", "Pd": "8 Rh at 2.74 Å and 4 Sb at 2.94 Å [cuboctahedron]", "Sb": "8 Rh at 2.74 Å and 4 Pd at 2.94 Å [cuboctahedron]"}, "lowest_mixture_of_other_formulas": [{"formula": "RhPdSb", "space_group": "P4/nmm", "share_of_atoms": 0.75, "formation_energy_eV_per_atom": -0.461, "structure_is_from": "OQMD"}, {"formula": "Rh", "share_of_atoms": 0.25}], "energy_above_that_mixture_meV_per_atom": 64}, "structure": {"cell": {"a": 4.16, "c": 7.135}, "sites": [["Rh", "4d", 0, 0.5, 0.25], ["Pd", "2a", 0, 0, 0], ["Sb", "2b", 0, 0, 0.5]], "relaxed_in": "r²SCAN", "before_relaxation": {"source": "a calculated one from the Alexandria database", "space_group": "I4/mmm", "cell": {"a": 4.179, "c": 7.258}, "sites": [["Rh", "4d", 0, 0.5, 0.25], ["Pd", "2a", 0, 0, 0], ["Sb", "2b", 0, 0, 0.5]]}}, "notes_on_the_results": {"notes": ["No lower state came from starting with parallel or opposed spins."]}, "run_times": {"relaxation_and_ground_state": ["The learned potential PET-MAD, first guess at the structure, which DFT may not use (4 atoms): 11 s on 4 vCPUs (AMD EPYC).", "r²SCAN single point, 15 runs: from 6 s (4 atoms, 144 k-points, spin-polarised) to 23 s (8 atoms, 300 k-points, spin-polarised, light settings) on 4 vCPUs (AMD EPYC), summing to 3.4 min.", "r²SCAN relaxation (4 atoms, 600 k-points, 5 steps): 11 s on 4 vCPUs (AMD EPYC).", "r²SCAN relaxation (4 atoms, 3,456 k-points, 6 steps): 12 s on 16 vCPUs (AMD EPYC).", "r²SCAN single point with band energies (4 atoms, 800 k-points, bands at 301 k-points): 18 s on 4 vCPUs (AMD EPYC).", "r²SCAN single point with density of states (4 atoms, 14×14×14 k-mesh): 20 s on 4 vCPUs (AMD EPYC).", "r²SCAN+SOC single point with density of states (4 atoms, 14×14×14 k-mesh): 21 s on 16 vCPUs (AMD EPYC).", "Together these used 26 vCPU-minutes."]}}